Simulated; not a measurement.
{"formula": "CrFeAl4", "space_group": "P4/mmm", "property": "electric field gradients and quadrupole couplings", "method": {"name": "r²SCAN", "program": "dft", "known_error": "In our tests on 74 crystals, none a known magnet or with a U, 83 quadrupole couplings lay typically 10% from the measured ones, but small ones can be far off, and in four salts with nearly degenerate d orbitals Fe's Mössbauer splittings were mostly 1.6 to 3 times too large."}, "notes": ["The gradients are for atoms at rest. Vzz is the tensor's principal value of largest size. A coupling is the size of eQVzz/h, for the isotope's tabulated quadrupole moment Q (Stone, IAEA, INDC(NDS)-0833, 2021). A site's number counts its element's sites in the structure's order.", "The remaining notes are on the crystal's structure and ground state.", "r²SCAN puts the magnetic metals Cr, Fe and Co too low in energy beside many of their compounds, so one that has been made can seem unstable, most of all where that element is among its competing phases.", "r²SCAN can give a metal moments that are too large, or that the real one lacks, and can choose the wrong order."], "caution": "Some of these results are doubtful; see the notes after them.", "structure": {"cell": {"a": 3.021, "c": 8.771}, "sites": [["Cr", "1a", 0, 0, 0], ["Fe", "1d", 0.5, 0.5, 0.5], ["Al", "2g", 0, 0, 0.3523], ["Al", "2h", 0.5, 0.5, 0.165]], "relaxed_in": "r²SCAN", "starting_structure": "a calculated one from the Open Quantum Materials Database"}, "values": {"sites": {"Cr": {"Vzz_1e21_V_per_m2": 1.12, "asymmetry": 0.09, "isotope": "53Cr", "quadrupole_coupling_size_MHz": 4.06, "highest_NQR_line_MHz": 2.03}, "Fe": {"Vzz_1e21_V_per_m2": -3.04, "asymmetry": 0.0}, "Al1": {"Vzz_1e21_V_per_m2": 0.12, "asymmetry": 0.96, "Vzz_axis": "at right angles to c", "isotope": "27Al", "quadrupole_coupling_size_MHz": 0.425, "highest_NQR_line_MHz": 0.113}, "Al2": {"Vzz_1e21_V_per_m2": -0.76, "asymmetry": 0.0, "Vzz_axis": "along c", "isotope": "27Al", "quadrupole_coupling_size_MHz": 2.69, "highest_NQR_line_MHz": 0.808}}}, "ground_state": {"method": "r²SCAN", "program": "dft", "energy_above_hull_meV_per_atom": 45, "magnetic_order": "antiferromagnetic"}, "notes_on_the_results": {"notes": ["At Al1, a coarser mesh of k-points changes the gradient by 7%.", "By Löwdin's projections, Al1's p orbital along the axis of Vzz holds 0.75 electrons, and the two across it 0.76 each on average; Al2's p orbital along the axis of Vzz holds 0.80 electrons, and the two across it 0.73 each on average. These counts move charge from anions to cations, so they compare only between sites with like neighbours, and to about 0.03 electron. In our tests an imbalance of under 0.2 electron followed the gradient poorly.", "At Cr and Fe, a coarser mesh of k-points may change the gradient by up to a quarter, or by 0.04 × 10²¹ V/m² where it is small.", "The gradients are those of the magnetic state, whose order, uneven filling of the orbitals or slight distortion can give a site a gradient or an asymmetry that the structure's symmetry forbids. Where it makes a site's atoms differ, the largest is given. Vzz runs from −0.76 to −0.52 at Al2. An NQR line leaves out the hyperfine field of that order, which would split it.", "Where the asymmetry is near 1, Vzz's sign and axis say little."]}, "run_times": {"this_property": ["r²SCAN single point with electric field gradients, 2 runs (24 atoms, spin-polarised): 23 s (256 k-points) and 36 s (576 k-points) on 16 vCPUs (AMD EPYC).", "r²SCAN single point (24 atoms, 256 k-points, spin-polarised): 32 s on 16 vCPUs (AMD EPYC).", "Together these used 24 vCPU-minutes."]}}